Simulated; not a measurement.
{"formula": "Pa(SO4)3", "space_group": "P6_3/m", "property": "a calculation that gave no result", "of": {"calculation": "harmonic phonons", "settings": {"functional": "r2SCAN", "listed": true}}, "method": {"name": "harmonic phonons, for the crystal as relaxed in r²SCAN", "program": "dft"}, "notes": ["The remaining notes are on the crystal's structure and ground state.", "Few compounds of Pa have been made, so a missing competing phase is likelier than usual.", "Without a U, r²SCAN can turn an insulating oxide or halide with moments into a metal.", "r²SCAN can give a metal moments that are too large, or that the real one lacks, and can choose the wrong order."], "caution": "The crystal's structure or ground state is in some doubt; see the notes after the results.", "structure": {"cell": {"a": 9.498, "c": 5.497}, "sites": [["Pa", "2c", "1/3", "2/3", 0.25], ["S", "6h", 0.393, 0.095, 0.25], ["O", "6h", 0.083, 0.3935, 0.25], ["O", "6h", 0.2807, 0.1541, 0.25], ["O", "12i", 0.1548, 0.6507, 0.5331]], "relaxed_in": "r²SCAN", "starting_structure": "a calculated one from the Alexandria database"}, "ground_state": {"method": "r²SCAN", "program": "dft", "energy_above_hull_meV_per_atom": 0, "magnetic_order": "ferromagnetic", "kind_of_order_is_decided_in_this_method": false}, "notes_on_the_results": {"notes": ["It was stopped before it finished.", "The remaining notes are on the crystal's structure and ground state.", "The magnetic order is undecided, since the lowest states are too close to rank with confidence.", "The ground state's Fermi level lies about 0.1 eV below a gap of about 2.2 eV, with 2 holes between them for every 32 atoms."]}, "run_times": {"this_calculation": ["r²SCAN single point, 160 runs (spin-polarised): from 56 s (32 atoms, 128 k-points) to 2.5 h (64 atoms, 180 k-points) on 16 vCPUs, summing to 108 h.", "phonopy, phonon spectrum and thermal properties from given force constants (32 atoms): 3 s on 4 vCPUs (AMD EPYC).", "Together these used 1722 vCPU-hours."]}}